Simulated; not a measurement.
{"formula": "Ca5SiO4(PO4)2", "space_group": "P2_12_12_1", "property": "band gap", "method": {"name": "HSE06, without phonons or spin–orbit coupling, but for the values that name the coupling", "program": "dft"}, "notes": ["Coordinates of k are in the reciprocal axes of the conventional cell."], "values": {"band_gap_eV": 6.63, "gap_type": "indirect", "valence_top_at": "zone-boundary point k = (0, 0.5, 0)", "conduction_bottom_at": "Γ", "least_direct_gap_eV": 6.67, "least_direct_gap_at": "Γ", "band_gap_with_spin_orbit_eV": 6.63}, "measured": ["Measured on Ca5(PO4)2(SiO4) (Pnma): optical gap 5.16 eV (powder, diffuse reflectance)."], "structure": {"cell": {"a": 6.734, "b": 10.074, "c": 15.39}, "sites": [["Ca", "4a", 0.0766, 0.1615, 0.3579], ["Ca", "4a", 0.0861, 0.1675, 0.6456], ["Ca", "4a", 0.1164, 0.5686, 0.3394], ["Ca", "4a", 0.1191, 0.5604, 0.6551], ["Ca", "4a", 0.2083, 0.1869, 0.9977], ["Si", "4a", 0.1008, 0.868, 0.3229], ["P", "4a", 0.1023, 0.8688, 0.678], ["P", "4a", 0.2197, 0.5784, 0.9966], ["O", "4a", 0.0083, 0.0807, 0.5034], ["O", "4a", 0.024, 0.7723, 0.4022], ["O", "4a", 0.0292, 0.7796, 0.6028], ["O", "4a", 0.0581, 0.4697, 0.7942], ["O", "4a", 0.0667, 0.476, 0.2057], ["O", "4a", 0.1567, 0.7764, 0.7542], ["O", "4a", 0.1583, 0.7695, 0.2423], ["O", "4a", 0.1902, 0.5634, 0.4986], ["O", "4a", 0.2089, 0.3517, 0.5803], ["O", "4a", 0.2088, 0.3549, 0.4121], ["O", "4a", 0.2157, 0.0447, 0.8636], ["O", "4a", 0.2243, 0.047, 0.1425]], "relaxed_in": "r²SCAN", "starting_structure": "a calculated one from the Materials Project"}, "ground_state": {"method": "r²SCAN", "program": "dft", "energy_above_hull_meV_per_atom": 0, "band_gap_eV": 5.53, "magnetic_order": "none"}, "notes_on_the_results": {"notes": ["Spin–orbit coupling doesn't change the gap in r²SCAN on this structure, and so is taken not to change HSE06's."], "on_the_method": {"known_error": "In our tests on 19 crystals other than halides to which it gave over 6 eV, HSE06 missed the measured gap, mostly an edge of absorption, by 0.65 eV on average, and was usually too narrow."}}, "run_times": {"this_property": ["HSE06 single point with band energies (80 atoms, 6 k-points, bands at 6 k-points): 58 s on 32 vCPUs (AMD EPYC).", "r²SCAN+SOC single point with band energies (80 atoms, 12 k-points, with a search for the band edges over many further k-points): 30 min on 16 vCPUs (Intel Xeon).", "Together these used 8.5 vCPU-hours.", "Of these, the runs added for a study of the band edges with spin–orbit coupling (methods run: r²SCAN+SOC) used 8.0 vCPU-hours.", "A calculation may also rest on runs that weren't added for it."]}}